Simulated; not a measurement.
{"formula": "SrNiSn2", "space_group": "Pnma", "property": "Bader charges", "method": {"name": "r²SCAN, with Bader's analysis of the density", "program": "our DFT code", "known_error": "In our tests on over 100 crystals, our DFT code's and VASP's mean charges of an element differed by 0.01 e in the median, and by about 0.3 e at most, in perchlorates, where our DFT code's match a calculation with all the electrons."}, "notes": ["Sites are numbered by element in the order of the structure's list, and are given only where an element's atoms differ by 0.05 e or more.", "A Bader charge is not an oxidation state: in a salt it's usually smaller, and in an alloy it also counts how the atoms share the space.", "Our own script averages the atoms' charges, and gives any maximum of the density on a bond between two like atoms of a non-metal or metalloid to those atoms.", "Electrons between the atoms, as in an electride, count as an atom's unless the density has a maximum there.", "The values leave out spin–orbit coupling."], "values": {"mean_charges_e": {"Sr": 1.37, "Ni": -0.59, "Sn": -0.39}, "charges_of_unlike_sites_e": {"Sn1": -0.21, "Sn2": -0.58}, "mean_basin_volumes_Å3": {"Sr": 20.2, "Ni": 18.1, "Sn": 30.6}}, "structure": {"cell": {"a": 7.753, "b": 4.479, "c": 11.462}, "sites": [["Sr", "4c", 0.167, 0.25, 0.1287], ["Ni", "4c", 0.4958, 0.25, 0.8596], ["Sn", "4c", 0.1298, 0.25, 0.4354], ["Sn", "4c", 0.1615, 0.25, 0.8279]], "relaxed_in": "r²SCAN", "starting_structure": "a calculated one from the Alexandria database"}, "ground_state": {"method": "r²SCAN", "program": "our DFT code", "energy_above_hull_meV_per_atom": 33, "magnetic_order": "none"}, "notes_on_the_results": {"notes": ["The remaining notes are on the crystal's structure and ground state.", "The crystal lies 33 meV per atom above another structure of this formula, one from the Materials Project in space group Cmcm."]}, "run_times": {"this_property": ["Our DFT code, r²SCAN single point with Bader charges (16 atoms, 240 k-points): 37 s on 16 vCPUs (Intel Xeon)."]}}